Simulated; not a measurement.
{"title": "SF₆ breaking its S–F bond, on bare Au(111)", "sort": "an etchant's dissociation", "process": "chemical etching, by neutral molecules or atoms in a vacuum, with no ions, light or solvent", "equation": "the surface + SF₆(g) → 3 F (each on 1 Au) + SF₃ (near the surface, with no covalent bond to it), where the SF₃ is held as a cation, with a Bader charge of +0.6", "notation": "A star marks an atom that is bound to the rest of the solid, a dot a dangling bond, and (g) one molecule or atom in the gas.", "surface": "bare Au(111).", "molecules": ["SF₆, sulfur hexafluoride"], "series": [{"series": "A molecule breaks one of its bonds on a bare surface (the surface: bare Au(111))", "what_changes": "the etchant", "here": "SF₆"}, {"series": "A molecule breaks one of its bonds on a bare surface (the etchant: SF₆)", "what_changes": "the surface and its site", "here": "bare Au(111)"}], "method": {"slab": "The slab was cut from the bulk crystal, with 4 atomic layers. The lowest 2 are held at the bulk's places. For this record DFT relaxed all but the 32 held atoms of the slab's 64 (Au₆₄), in a periodic cell of 11.60 by 11.60 Å at 120° (1.16 nm²) that is 25 Å high.", "dft": "Plane-wave PAW DFT, with a cutoff of 570 eV (around which the plane waves fade out), a 4×4 mesh of k-points shifted from Γ by 0.5 and 0.5 of a step, Gaussian smearing of 0.2 eV and a dipole correction. Each gas is one molecule in a box, at the same cutoff. Structures were converged on r²SCAN+rVV10's own forces, to 0.03 eV/Å unless a doubt says otherwise, by our optimiser, in which a learned potential only chooses the next point. Each energy is then a single point with a search for lower electronic states, magnetic ones included. The values in rev-vdW-DF2 and RPBE are such single points on r²SCAN+rVV10's structures, and not those methods' own minima or saddles. RPBE has no dispersion term, so can put a state that dispersion binds, as it does a large adsorbed molecule, far too high.", "search": "Paths were searched with the potential PET-MAD (PET-MAD-S 1.6, learned from r²SCAN without spin), with D3(BJ) added. From 2 choices of reacting atoms it relaxed 103 poses with the bonds half made, tried to climb from 12 of them to saddles, and drove the bonds from 10 other starts, and found 19 paths, repeats included. The choices were of these sorts: with only F drawn to Au; with F drawn to Au and S to Au. 6 of the lowest paths were then tried in DFT. Each saddle has a negative curvature in DFT, and was followed down on both sides. A lower path, or another reaction altogether, may exist. Any barrier between the gas and the path's start wasn't searched for in DFT. Beside those counts, a second search from 29 new starts, with another learned potential, offered DFT two further paths. The lowest product was sought from poses of the whole gas, and then by 595 relaxations in another learned potential, with the fragments set down at random sites or as in like cases' products. DFT relaxed 5 of the forms that those searches gave. The times that are listed leave out those searches' runs on the potentials. ", "zero_point_terms": "They are harmonic, from the vibrations of 8 atoms at and around the reacting bonds, with all the others held.", "warnings": "The optimiser's points go through the program's interface for dynamics, which can warn of a trajectory's energy whenever the search jumps to an unrelated structure. A real change of electronic state at a given structure shows against its single point, and is then listed as a doubt."}, "known_errors": ["This sort of step hasn't been checked against measurements. Where 17 saddles from the same search were set against experiments, mostly for small molecules on silicon and metals, r²SCAN+rVV10's energy from the gas was off by 0.38 eV on average (70% of their mean size), and too low in 16. In a related check of 14 measured bonds of H, O, Cl and I atoms to metals, r²SCAN+rVV10 overbound by a mean 12% (28% in the four with a halogen), where RPBE erred by 5%.", "In a random 44 steps with a whole barrier, a harder search from another seed moved that by a mean 0.04 eV (3%), and lowered no highest saddle by over 0.05 eV, but in two it found only a barrier 0.3 or 0.5 eV (5 or 48%) higher. Of eight with a partial or stray path, it lowered one by 1.05 eV (75% of those barriers' mean). Of 11 with no barrier, it gave a saddle in one. ", "Energies are electronic ones, extrapolated to no smearing, with no zero-point, thermal or entropy terms and no spin–orbit coupling. They hold for this slab and coverage, and the slab's size wasn't varied for this case."], "doubts": ["The slab lacks the real face's herringbone reconstruction.", "Some of these results are doubtful; see the notes after them."], "reacting_bonds": {"mechanism_searched": "One S–F bond parts. The halves were drawn towards open atoms of the surface, but are free to end anywhere, or to part further.", "site_and_mechanism": "with only F drawn to Au", "bonds_to_break": ["F66–S65"], "pairs_that_the_search_drew_together": ["Au49–F66"]}, "outcome": "One saddle was found on the path. The lowest product found with no other bond of the gas parted is F (on 3 Au) + SF₅ (on 1 Au). ", "values": [{"quantity": "barrier", "definition": "The energy of the saddle less that of the path's start.", "eV": {"r²SCAN+rVV10": 1.19, "rev-vdW-DF2": 0.84, "RPBE": 1.15}, "agreement": "The slab's 2 methods with dispersion span 0.35 eV, or 29% of r²SCAN+rVV10's value.", "zero_point_term_to_add_eV": {"r²SCAN+rVV10": -0.2}}, {"quantity": "saddle's energy from the gas", "definition": "The energy of the saddle less that of the reactants apart. It's negative where the saddle lies below the gas's level.", "eV": {"r²SCAN+rVV10": 0.91, "rev-vdW-DF2": 0.67, "RPBE": 1.33}, "agreement": "The slab's 2 methods with dispersion agree on the sign, and span 0.24 eV, or 26% of r²SCAN+rVV10's value. RPBE, without dispersion, has the same sign as r²SCAN+rVV10.", "zero_point_term_to_add_eV": {"r²SCAN+rVV10": -0.2}}, {"quantity": "reverse barrier", "definition": "The energy of the saddle less that of the path's end.", "eV": {"r²SCAN+rVV10": 0.69, "rev-vdW-DF2": 0.63, "RPBE": 0.55}, "agreement": "The slab's 2 methods with dispersion span 0.06 eV, or 9% of r²SCAN+rVV10's value.", "zero_point_term_to_add_eV": {"r²SCAN+rVV10": -0.02}}, {"quantity": "largest rise", "definition": "Each method's own largest rise from one state to a later one, between the reactants and the products, among the states that it calculated. In r²SCAN+rVV10 it's from the path's start to the saddle.", "eV": {"r²SCAN+rVV10": 1.19, "rev-vdW-DF2": 0.84, "RPBE": 1.33}, "agreement": "The slab's 2 methods with dispersion span 0.35 eV, or 29% of r²SCAN+rVV10's value.", "zero_point_term_to_add_eV": {"r²SCAN+rVV10": -0.2}}, {"quantity": "adsorption energy", "definition": "The energy of the path's start less that of the reactants apart. It's negative where the gas binds, before it reacts. Only places near the reacting sites were searched.", "eV": {"r²SCAN+rVV10": -0.28, "rev-vdW-DF2": -0.17, "RPBE": 0.18}, "agreement": "The slab's 2 methods with dispersion agree on the sign, and span 0.11 eV, or 39% of r²SCAN+rVV10's value. RPBE, without dispersion, has the opposite sign to r²SCAN+rVV10.", "zero_point_term_to_add_eV": {"r²SCAN+rVV10": 0.0}}, {"quantity": "reaction energy", "definition": "The energy of the path's end less that of the reactants apart. It's negative where the step releases energy. The product is the minimum in which this path ends, and may not be the lowest.", "eV": {"r²SCAN+rVV10": 0.22, "rev-vdW-DF2": 0.03, "RPBE": 0.78}, "agreement": "The slab's 2 methods with dispersion agree on the sign, and span 0.19 eV, or 86% of r²SCAN+rVV10's value. RPBE, without dispersion, has the same sign as r²SCAN+rVV10.", "zero_point_term_to_add_eV": {"r²SCAN+rVV10": -0.18}}, {"quantity": "reaction energy to the lowest product found", "definition": "The energy of the same bond's splitting, to the lowest product of a separate search over sites and conformers, which a learned potential proposed and DFT relaxed. No path to that product is given. This case's series take this value. In it S65 is bonded to F71, F68, F67, F70, F69 and Au50; F66 is bonded to Au61, Au64 and Au49. r²SCAN+rVV10 chose that product, and in rev-vdW-DF2 and RPBE the record's other one is lower.", "eV": {"r²SCAN+rVV10": -0.05, "rev-vdW-DF2": 0.11, "RPBE": 1.14}, "agreement": "The slab's 2 methods with dispersion disagree on the sign, and span 0.16 eV. RPBE, without dispersion, has the opposite sign to r²SCAN+rVV10."}], "rate_constants": {"about": "log₁₀ of rates in s⁻¹ over one saddle at one site, by harmonic transition-state theory. Each takes its method's energies, and r²SCAN+rVV10's quantum vibrations of the atoms that the zero-point terms cover, with those under 50 cm⁻¹ raised to that. The spread is that of the methods with dispersion. It isn't the whole error, since tunnelling, other paths, anharmonic motion and the other atoms' entropy are left out. None is given where a barrier is too low for the theory, or from a molecule that the method binds by under 3kT. They haven't been checked against measurements, and aren't rates of growth or etching.", "tables": [{"of": "From the gas over the saddle. It's for a free site and an ideal gas at 1 Torr, and holds while adsorbed molecules mostly desorb again. None is given where they would mostly fill the site.", "rates": [{"celsius": 25, "log10_per_second": {"r²SCAN+rVV10": -9.2, "rev-vdW-DF2": -5.1, "RPBE": -16.3}, "spread_in_decades": 4.1}, {"celsius": 250, "log10_per_second": {"r²SCAN+rVV10": -2.9, "rev-vdW-DF2": -0.5, "RPBE": -6.9}, "spread_in_decades": 2.4}, {"celsius": 600, "log10_per_second": {"r²SCAN+rVV10": 0.8, "rev-vdW-DF2": 2.2, "RPBE": -1.6}, "spread_in_decades": 1.4}]}, {"of": "From the path's start over the saddle. The molecule can desorb instead, so this doesn't rank gases by how readily they react.", "rates": [{"celsius": 25, "log10_per_second": {"r²SCAN+rVV10": -3.1, "rev-vdW-DF2": 2.9, "RPBE": null}, "spread_in_decades": 6.0}, {"celsius": 250, "log10_per_second": {"r²SCAN+rVV10": 4.8, "rev-vdW-DF2": 8.2, "RPBE": null}, "spread_in_decades": 3.4}, {"celsius": 600, "log10_per_second": {"r²SCAN+rVV10": 9.2, "rev-vdW-DF2": null, "RPBE": null}}]}, {"of": "Backwards from the path's end over the saddle.", "rates": [{"celsius": 25, "log10_per_second": {"r²SCAN+rVV10": 1.3, "rev-vdW-DF2": 2.2, "RPBE": 3.6}, "spread_in_decades": 0.9}, {"celsius": 250, "log10_per_second": {"r²SCAN+rVV10": 6.2, "rev-vdW-DF2": 6.7, "RPBE": 7.5}, "spread_in_decades": 0.5}, {"celsius": 600, "log10_per_second": {"r²SCAN+rVV10": 8.9, "rev-vdW-DF2": 9.2, "RPBE": 9.6}, "spread_in_decades": 0.3}]}]}, "states": {"about": "All of these are r²SCAN+rVV10's, unless a key names another method. An atom's number is its place in the cell, and a bonded neighbour is any atom within about 1.3 times the sum of the covalent radii, which at a saddle can be a mere contact. Energies count from the surface before the step, with any arriving gas far away. An imaginary wavenumber is from DFT's curvature along a direction that the optimiser's model gave, so its size is a lower limit. Atoms' moments are Hirshfeld's. Where a molecule has no bound empty level, its LUMO is a state of its box. A d band's centre is taken from 10 eV below the Fermi level to 5 eV above. The dipole is the whole cell's, and is positive where its positive end is on top.", "in_order": [{"state": "the surface before the step", "is": "a minimum", "bonded_neighbours_Å": {"Au49": "9 Au at 2.90 to 2.92"}, "bader_charges_e": {"Au49": -0.03}, "work_function_eV": 5.26, "d_band_centres_from_the_fermi_level_eV": {"Au49": -3.68}, "dipole_e_Å": -0.01}, {"state": "the arriving gas", "is": "a molecule of SF₆", "lengths_Å": {"F66–S65": 1.57}, "bonded_neighbours_Å": {"S65": "F67 1.57, F71 1.57, F69 1.57, F70 1.57, F66 1.57, F68 1.57", "F66": "S65 1.57"}, "bader_charges_e": {"S65": 4.15, "F66": -0.69}, "homo_lumo_gap_eV": {"r²SCAN+rVV10": 8.23}}, {"state": "the path's start", "is": "a minimum", "energy_eV": -0.28, "lengths_Å": {"F66–S65": 1.58, "Au49–F66": 3.17}, "bonded_neighbours_Å": {"Au49": "9 Au at 2.90 to 2.91", "S65": "F71 1.57, F70 1.57, F69 1.57, F68 1.58, F67 1.58, F66 1.58", "F66": "S65 1.58"}, "bader_charges_e": {"Au49": -0.01, "S65": 4.14, "F66": -0.7, "sum over the atoms from the gas": -0.04}, "work_function_eV": 5.16, "dipole_e_Å": 0.06}, {"state": "the saddle", "is": "a saddle", "energy_eV": 0.91, "lengths_Å": {"F66–S65": 1.93, "Au49–F66": 2.32}, "imaginary_wavenumber_per_cm": 189, "bonded_neighbours_Å": {"Au49": "F66 2.32, 9 Au at 2.84 to 2.99", "S65": "F71 1.58, F70 1.59, F69 1.59, F68 1.88, F67 1.88, F66 1.93", "F66": "S65 1.93, Au49 2.32"}, "bader_charges_e": {"Au49": 0.14, "S65": 2.92, "F66": -0.58, "sum over the atoms from the gas": -0.83}, "moments_muB": {"cell": 0.74, "Au49": 0.0, "S65": 0.21, "F66": 0.14}, "work_function_eV": 5.97, "dipole_e_Å": -0.45, "other_bonds_since_the_reactants": "Au52–F68 and Au53–F67 formed"}, {"state": "the path's end", "is": "a minimum", "energy_eV": 0.22, "lengths_Å": {"F66–S65": 2.25, "Au49–F66": 2.14}, "bonded_neighbours_Å": {"Au49": "F66 2.14, 9 Au at 2.83 to 3.00", "S65": "F69 1.57, F71 1.57, F70 1.57", "F66": "Au49 2.14"}, "bader_charges_e": {"Au49": 0.22, "S65": 2.69, "F66": -0.65, "sum over the atoms from the gas": -1.3}, "work_function_eV": 6.06, "dipole_e_Å": -0.51, "other_bonds_since_the_reactants": "Au52–F68 and Au53–F67 formed, and S65–F67 and S65–F68 parted"}]}, "structures": {"about": "Positions in Å of the reacting groups and the atoms that hold them, with the vacuum along +z. The minima and saddles are r²SCAN+rVV10's. The slab is periodic in its plane, so two bonded atoms may be printed a cell apart.", "the path's start": "Au49 -0.02 6.71 13.09; Au52 1.44 4.19 13.09; Au53 2.89 6.71 13.09; S65 1.42 5.88 17.17; F66 0.32 6.51 16.24; F67 2.55 6.51 16.27; F68 1.43 4.58 16.27; F69 1.41 7.17 18.07; F70 0.30 5.24 18.07; F71 2.52 5.24 18.10", "the saddle": "Au49 -0.06 6.73 13.05; Au52 1.44 4.15 13.05; Au53 2.93 6.73 13.05; S65 1.43 5.87 16.49; F66 0.07 6.66 15.36; F67 2.78 6.63 15.42; F68 1.44 4.33 15.42; F69 1.42 7.20 17.37; F70 0.27 5.22 17.37; F71 2.56 5.22 17.38", "the path's end": "Au49 -0.09 6.75 13.07; Au52 1.41 4.15 13.06; Au53 2.91 6.74 13.06; S65 1.57 5.79 16.26; F66 -0.16 6.79 15.21; F67 3.26 6.78 15.18; F68 1.57 3.83 15.17; F69 1.57 7.11 17.12; F70 0.44 5.13 17.12; F71 2.72 5.13 17.10"}, "notes_on_the_results": {"doubts": ["By the path's end, S65–F67 and S65–F68 parted too. The search didn't ask for that, and the energies include it."]}, "run_times": ["search for the step's paths with the learned potential PET-MAD and D3(BJ) (71 atoms): 2,017 s on 16 vCPUs (AMD EPYC).", "starts for a second search with the learned potential PET-MAD and D3(BJ) (71 atoms): 160 s on 8 vCPUs (Intel Xeon).", "searches for saddles and their ends with a learned potential, and not DFT (71 atoms): 79 s on one shared H100.", "single points on a second search's paths with the learned potential PET-MAD and D3(BJ) (71 atoms): 57 s on 4 vCPUs (AMD EPYC).", "r²SCAN+rVV10 relaxation, with the learned potential PET-MAD choosing the steps, 7 runs (64 to 71 atoms): 129 to 845 s each on 16 vCPUs (AMD EPYC, AMD EPYC 9755, Intel Xeon 6975P-C, Intel Xeon Platinum 8488C).", "r²SCAN+rVV10 single point, with a search for lower electronic states, 13 runs (64 to 71 atoms): 792 to 3,807 s each on 16 vCPUs (AMD EPYC, AMD EPYC 9755, Intel Xeon, Intel Xeon 6975P-C).", "r²SCAN+rVV10 relaxation of a molecule in the DFT code, with the learned potential PET-MAD choosing the steps (7 atoms): 19 s on 8 vCPUs (AMD EPYC).", "r²SCAN+rVV10 single point of a molecule in the DFT code, with a search for lower electronic states (7 atoms): 17 s on 8 vCPUs (AMD EPYC).", "r²SCAN+rVV10 search for saddles and their ends in the DFT code, with the learned potential PET-MAD choosing the steps (71 atoms): 11,386 s on 16 vCPUs (Intel Xeon 6975P-C).", "rev-vdW-DF2 single point, with a search for lower electronic states, 2 runs (64 to 71 atoms): 655 to 931 s each on 16 vCPUs (AMD EPYC 9755, Intel Xeon 6975P-C).", "RPBE single point, with a search for lower electronic states, 2 runs (64 to 71 atoms): 702 to 778 s each on 16 vCPUs (Intel Xeon, Intel Xeon 6975P-C).", "rev-vdW-DF2 single point of a molecule in the DFT code, with a search for lower electronic states (7 atoms): 13 s on 8 vCPUs (AMD EPYC).", "RPBE single point of a molecule in the DFT code, with a search for lower electronic states (7 atoms): 8 s on 8 vCPUs (AMD EPYC).", "rev-vdW-DF2 single points on 3 structures in the DFT code, with a search for lower electronic states (71 atoms): 2,876 s on 16 vCPUs (Intel Xeon).", "RPBE single points on 3 structures in the DFT code, with a search for lower electronic states (71 atoms): 2,436 s on 16 vCPUs (Intel Xeon).", "r²SCAN+rVV10 force constants by finite differences in the DFT code, 7 runs (64 to 71 atoms): 369 to 6,899 s each on 16 vCPUs (AMD EPYC, AMD EPYC 9755, Intel Xeon).", "r²SCAN+rVV10 force constants by finite differences in the DFT code (7 atoms): 94 s on 8 vCPUs (AMD EPYC).", "r²SCAN+rVV10 search for a saddle and its ends in the DFT code, with the learned potential PET-MAD choosing the steps (71 atoms): 3,688 s on 16 vCPUs (AMD EPYC 9755).", "r²SCAN+rVV10 search for a saddle and its ends in the DFT code, with the learned potential PET-MAD choosing the steps (71 atoms): 4,386 s on 32 vCPUs (Intel Xeon 6975P-C).", "r²SCAN+rVV10 single point, with a search for lower electronic states, 3 runs (71 atoms): 1,037 to 1,550 s each on 32 vCPUs (AMD EPYC 9755, Intel Xeon Platinum 8488C).", "rev-vdW-DF2 single points on 3 structures in the DFT code, with a search for lower electronic states (71 atoms): 1,827 s on 32 vCPUs (AMD EPYC 9755).", "RPBE single points on 3 structures in the DFT code, with a search for lower electronic states (71 atoms): 2,763 s on 32 vCPUs (AMD EPYC 9755).", "r²SCAN+rVV10 force constants by finite differences in the DFT code (71 atoms): 7,394 s on 32 vCPUs (Intel Xeon 6975P-C)."]}